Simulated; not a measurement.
{"material": "amorphous SiO₂/largely crystalline HfO₂ with an oxide layer of Sc", "family": "dipole layers between amorphous silica and largely crystalline hafnia", "design": {"dopant": "Sc", "codopant": null, "share": 50}, "added_cations_1e14_per_cm2": {"Sc": 7.26}, "method": "Learned potentials made this structure. NEP89 quenched the two films, and PET-MAD relaxed them, and then, with every mass set to 25 u, melted the middle of the stack at 5000 K, held it at 3200 K for 4.5 ps, cooled it to 1400 K in 9 ps and then to 100 K, and relaxed it. r²SCAN at 500 eV (PAW, Γ point, dipole correction) then relaxed it for up to 12 steps, towards 0.12 eV/Å. Atoms tagged 0 stayed where the potentials put them, and those tagged 2 moved as one body. The undoped stacks' and crystalline oxides' values were calculated beforehand in the DFT code, with the same PAW files. A threshold shift is the vacuum step of a blank, which is the same stack with a layer of HfO₂, less this stack's.", "check_against_measurements": "This method missed its check: for six elements, differences between mean shifts were 0.32 V off, where 0.25 was allowed and predicting no change gives 0.44. That supports a large change's direction, and not its size. The other quantities are unchecked. Measured with Sc alone, in other stacks: −0.05 V for a whole film of its oxide, with fixed charge taken out (Adachi et al., ECS Transactions 11(4), 157, 2007).", "limits": "There is no silicon channel, gate metal or fixed charge, and the layer was put at the interface by hand. The potentials have no explicit long-range electrostatics. PET-MAD's energies favour large dipoles more than r²SCAN's do, so it probably exaggerates differences between layers. The slab's free faces can set its gap. The melt's height is fixed by an assumed volume for each oxide, which the added thickness mostly repeats.", "note": "This is one small glass. Its step scatters from glass to glass by 0.6 to 1.2 V, depending on the layer, so only the mean of many is a prediction. A state's shares are as the DFT code divides it among the atoms, and another division would give other shares.", "zero_of_the_shifts": "The blank only adds HfO₂ to HfO₂, which should shift nothing, yet its vacuum step lies 0.26 ± 0.05 V from that of the stack with no layer, for an unknown cause. So the zero of these shifts is unsure by about that much, and those from the blank were mostly more negative than the measured ones. This layer's mean shift is negative from the blank and positive from the stack with no layer, so the calculation doesn't show which way it moves a threshold.", "threshold_shift_of_all_cells_V": {"mean": -0.062, "standard_error": 0.065, "cells": 127, "mean_from_the_stack_with_no_layer": 0.209}, "r2SCAN": {"vacuum_step_hafnia_less_silica_eV": -1.473, "slab_gap_eV": 4.382, "highest_filled_state_shares": {"Si": 0.0, "O": 0.95, "Hf": 0.05, "Sc": 0.0}, "lowest_empty_state_shares": {"Si": 0.0, "O": 0.37, "Hf": 0.47, "Sc": 0.16}, "threshold_shift_V": -0.153, "largest_force_left_eV_per_angstrom": 0.082, "dopants": {"Sc": {"effective_coordination_number": 4.46, "oxygen_bond_angstrom": 2.044, "share_of_its_oxygens_on_Si": 0.53, "share_of_its_oxygens_on_Hf": 0.56}}, "Si_O_Si_bridges": 38, "oxygens_on_one_Si": 20, "O_O_bonds": 0}, "structure_from_the_learned_potentials": {"cell_angstrom": [10.5, 10.5, 29.0], "elements": "Si Si O O Si O O Si O Si Si Si O O O O Si Si O O O O Si O O O O O Si O Si O O O O O Si O Si O Si O O O O O O O O O Si O Si Si Si Si O Si O O O O O Si Si O O O O O O Si O O O O O O Hf O O O O O Hf O O Hf O Hf O O Hf O O O Hf Hf O Hf Hf O O Hf O O O O Hf Hf O Hf Hf Hf O O O O Hf O O O O O O O Hf O Hf Hf O O Hf O O O O Hf Hf Hf O Hf O O Sc O O O O O O Sc O O O Sc Sc Sc Sc Sc O O Sc O", "tags": "10011110111001011101001010100101101010011100011111101000111000010011101011221221211222222111112112122221121222212121111222111111212221212121112211111111111111111111", "positions_angstrom": [[3.498, 7.05, 13.032], [10.06, 7.42, 6.442], [2.42, 7.739, 7.581], [4.365, 10.307, 12.139], [7.997, 9.365, 13.255], [0.312, 3.382, 9.428], [6.128, 4.922, 10.536], [6.4, 3.985, 6.989], [1.058, 0.432, 13.677], [5.21, 3.465, 14.193], [9.578, 2.679, 10.233], [7.18, 6.887, 6.136], [9.618, 8.591, 7.494], [4.045, 2.54, 14.818], [2.889, 2.609, 8.505], [0.279, 9.364, 9.697], [1.438, 5.225, 14.693], [7.568, 4.862, 9.778], [6.654, 5.325, 6.046], [9.607, 2.574, 14.614], [2.307, 5.9, 5.785], [6.117, 7.909, 5.406], [4.79, 4.614, 11.358], [0.992, 3.598, 6.979], [3.842, 4.057, 10.218], [8.722, 7.001, 5.576], [7.477, 7.953, 12.532], [6.251, 1.048, 8.553], [8.091, 9.01, 7.859], [8.002, 5.61, 12.862], [3.432, 8.661, 8.431], [1.441, 4.078, 13.561], [0.03, 5.851, 15.089], [0.709, 1.144, 8.426], [8.488, 3.809, 10.56], [4.889, 4.062, 7.558], [8.504, 6.755, 11.818], [2.571, 5.163, 8.259], [4.986, 8.916, 6.03], [3.734, 8.48, 10.034], [1.398, 10.41, 9.261], [8.824, 9.006, 14.613], [0.806, 8.001, 5.538], [0.138, 6.085, 7.203], [6.625, 2.439, 6.408], [4.997, 3.456, 12.517], [8.773, 1.517, 9.44], [5.355, 2.636, 17.674], [10.236, 2.148, 11.598], [8.18, 6.32, 10.242], [3.312, 9.445, 11.313], [2.778, 10.134, 8.424], [9.24, 9.574, 16.081], [1.266, 2.675, 8.314], [3.678, 4.028, 8.625], [6.469, 0.862, 6.928], [4.091, 5.905, 12.04], [1.518, 0.108, 15.199], [6.793, 0.99, 11.07], [7.447, 4.266, 8.188], [7.717, 10.283, 6.872], [4.834, 8.659, 7.637], [3.55, 8.438, 5.344], [7.418, 0.646, 9.644], [1.484, 5.181, 7.034], [7.299, 7.582, 7.622], [9.966, 7.407, 11.886], [7.794, 9.574, 9.353], [7.285, 7.034, 15.686], [5.354, 0.035, 6.003], [2.638, 8.266, 12.31], [2.321, 7.546, 5.966], [2.975, 10.347, 17.806], [7.765, 7.723, 20.067], [3.691, 4.323, 23.605], [6.136, 7.817, 23.653], [7.785, 0.801, 19.985], [6.456, 6.066, 21.841], [7.573, 0.818, 22.12], [5.035, 7.956, 19.098], [3.735, 6.062, 21.644], [0.395, 9.742, 15.993], [2.717, 7.84, 20.054], [8.99, 9.565, 21.644], [7.573, 4.317, 22.127], [8.944, 7.818, 23.601], [3.69, 0.818, 23.596], [2.324, 7.815, 22.122], [6.131, 0.813, 23.646], [1.58, 4.482, 18.047], [2.499, 0.882, 20.052], [5.449, 0.305, 16.408], [6.561, 0.842, 18.096], [8.114, 4.226, 19.869], [8.937, 0.82, 23.597], [2.849, 2.665, 17.963], [8.902, 9.364, 19.418], [10.238, 6.065, 23.23], [10.364, 5.524, 18.046], [2.324, 4.317, 22.127], [4.989, 9.563, 23.224], [6.455, 2.568, 21.838], [1.21, 9.566, 21.842], [3.759, 1.464, 16.482], [6.616, 10.121, 13.743], [6.135, 4.312, 23.656], [5.366, 5.758, 17.646], [8.983, 2.571, 21.644], [4.986, 6.064, 23.232], [2.321, 0.817, 22.125], [3.734, 2.573, 21.646], [9.24, 6.32, 19.601], [7.576, 7.815, 22.126], [4.095, 2.658, 19.566], [1.205, 6.065, 21.835], [7.882, 2.436, 17.971], [8.998, 8.443, 17.235], [8.418, 0.454, 16.403], [9.161, 2.327, 19.547], [8.942, 4.323, 23.602], [3.737, 9.563, 21.64], [1.204, 2.566, 21.835], [10.133, 0.478, 19.074], [4.849, 7.942, 16.338], [2.573, 4.382, 19.912], [0.348, 2.928, 18.679], [0.479, 2.352, 13.36], [10.274, 7.956, 19.638], [10.236, 9.565, 23.231], [4.034, 6.212, 19.52], [0.886, 7.813, 23.652], [0.88, 0.817, 23.654], [4.986, 2.566, 23.231], [2.206, 4.673, 16.046], [0.884, 4.313, 23.652], [5.234, 4.332, 19.718], [3.693, 7.816, 23.595], [6.497, 7.654, 17.568], [10.235, 2.566, 23.229], [6.776, 4.292, 18.185], [2.842, 6.13, 17.94], [3.709, 9.554, 19.498], [6.46, 9.564, 21.833], [8.983, 6.068, 21.644], [6.608, 6.454, 13.971], [9.004, 10.096, 12.26], [1.649, 1.467, 16.102], [5.051, 0.778, 19.466], [3.11, 10.184, 15.123], [5.225, 4.992, 14.729], [7.804, 6.143, 18.139], [8.058, 2.437, 15.667], [7.036, 9.456, 18.322], [4.824, 7.677, 13.716], [6.543, 2.529, 14.259], [9.012, 6.024, 16.34], [5.784, 1.114, 12.615], [0.153, 9.224, 11.656], [4.926, 9.37, 14.968], [3.96, 6.084, 16.219], [2.082, 10.464, 10.861], [2.594, 6.402, 14.249], [1.378, 1.08, 18.329], [7.825, 4.339, 16.331]]}, "structure_after_r2SCAN": {"cell_angstrom": [10.5, 10.5, 29.0], "elements": "Si Si O O Si O O Si O Si Si Si O O O O Si Si O O O O Si O O O O O Si O Si O O O O O Si O Si O Si O O O O O O O O O Si O Si Si Si Si O Si O O O O O Si Si O O O O O O Si O O O O O O Hf O O O O O Hf O O Hf O Hf O O Hf O O O Hf Hf O Hf Hf O O Hf O O O O Hf Hf O Hf Hf Hf O O O O Hf O O O O O O O Hf O Hf Hf O O Hf O O O O Hf Hf Hf O Hf O O Sc O O O O O O Sc O O O Sc Sc Sc Sc Sc O O Sc O", "tags": "10011110111001011101001010100101101010011100011111101000111000010011101011221221211222222111112112122221121222212121111222111111212221212121112211111111111111111111", "positions_angstrom": [[3.593, 6.983, 12.966], [10.06, 7.42, 6.442], [2.42, 7.739, 7.581], [4.462, 10.239, 12.082], [8.12, 9.223, 13.162], [0.317, 3.396, 9.419], [6.18, 4.929, 10.506], [6.4, 3.985, 6.989], [1.214, 0.265, 13.523], [5.354, 3.343, 14.092], [9.593, 2.631, 10.18], [7.18, 6.887, 6.136], [9.618, 8.591, 7.494], [4.218, 2.375, 14.694], [2.889, 2.609, 8.505], [0.326, 9.338, 9.693], [1.625, 5.033, 14.548], [7.618, 4.816, 9.763], [6.654, 5.325, 6.046], [9.818, 2.445, 14.473], [2.307, 5.9, 5.785], [6.117, 7.909, 5.406], [4.854, 4.564, 11.31], [0.992, 3.598, 6.979], [3.89, 3.996, 10.2], [8.722, 7.001, 5.576], [7.584, 7.838, 12.412], [6.251, 1.048, 8.553], [8.091, 9.01, 7.859], [8.161, 5.511, 12.784], [3.432, 8.661, 8.431], [1.66, 3.9, 13.399], [0.202, 5.631, 14.919], [0.709, 1.144, 8.426], [8.489, 3.728, 10.559], [4.889, 4.062, 7.558], [8.648, 6.665, 11.742], [2.571, 5.163, 8.259], [4.986, 8.916, 6.03], [3.748, 8.442, 10.015], [1.412, 10.415, 9.267], [8.975, 8.788, 14.478], [0.806, 8.001, 5.538], [0.138, 6.085, 7.203], [6.625, 2.439, 6.408], [5.096, 3.4, 12.441], [8.792, 1.517, 9.315], [5.568, 2.433, 17.542], [10.284, 2.015, 11.493], [8.298, 6.25, 10.174], [3.365, 9.411, 11.293], [2.778, 10.134, 8.424], [9.451, 9.367, 15.921], [1.266, 2.675, 8.314], [3.678, 4.028, 8.625], [6.469, 0.862, 6.928], [4.128, 5.855, 11.944], [1.704, -0.073, 15.036], [6.918, 1.008, 11.055], [7.447, 4.266, 8.188], [7.717, 10.283, 6.872], [4.834, 8.659, 7.637], [3.55, 8.438, 5.344], [7.455, 0.648, 9.603], [1.484, 5.181, 7.034], [7.299, 7.582, 7.622], [10.1, 7.324, 11.836], [7.8, 9.567, 9.35], [7.472, 6.832, 15.568], [5.354, 0.035, 6.003], [2.721, 8.221, 12.304], [2.321, 7.546, 5.966], [3.203, 10.138, 17.646], [7.988, 7.504, 19.878], [3.94, 4.099, 23.439], [6.385, 7.594, 23.486], [8.01, 0.584, 19.817], [6.705, 5.842, 21.674], [7.822, 0.594, 21.954], [5.265, 7.743, 18.98], [3.984, 5.838, 21.478], [0.602, 9.509, 15.791], [2.945, 7.624, 19.89], [9.238, 9.341, 21.477], [7.822, 4.093, 21.96], [9.192, 7.594, 23.435], [3.938, 0.594, 23.429], [2.573, 7.591, 21.956], [6.38, 0.589, 23.479], [1.791, 4.259, 17.888], [2.73, 0.666, 19.889], [5.659, 0.146, 16.253], [6.784, 0.636, 17.937], [8.334, 4.004, 19.714], [9.186, 0.596, 23.431], [3.062, 2.46, 17.807], [9.141, 9.137, 19.232], [10.486, 5.841, 23.063], [10.572, 5.28, 17.882], [2.573, 4.093, 21.96], [5.238, 9.34, 23.058], [6.704, 2.344, 21.672], [1.458, 9.342, 21.676], [3.955, 1.27, 16.343], [6.751, 9.971, 13.669], [6.384, 4.089, 23.49], [5.562, 5.557, 17.52], [9.232, 2.347, 21.478], [5.235, 5.84, 23.066], [2.57, 0.594, 21.958], [3.983, 2.35, 21.48], [9.466, 6.09, 19.436], [7.825, 7.591, 21.96], [4.318, 2.447, 19.41], [1.454, 5.841, 21.669], [8.107, 2.234, 17.805], [9.24, 8.251, 17.096], [8.65, 0.258, 16.235], [9.376, 2.111, 19.382], [9.19, 4.099, 23.436], [3.986, 9.339, 21.474], [1.453, 2.342, 21.669], [10.349, 0.263, 18.909], [5.046, 7.766, 16.248], [2.804, 4.16, 19.754], [0.574, 2.705, 18.547], [0.656, 2.196, 13.196], [10.497, 7.723, 19.471], [10.485, 9.341, 23.065], [4.256, 5.994, 19.37], [1.135, 7.59, 23.486], [1.129, 0.594, 23.487], [5.235, 2.342, 23.065], [2.388, 4.474, 15.896], [1.133, 4.09, 23.486], [5.467, 4.113, 19.584], [3.942, 7.592, 23.428], [6.716, 7.431, 17.454], [10.484, 2.342, 23.063], [6.983, 4.078, 18.038], [3.039, 5.915, 17.808], [3.94, 9.335, 19.333], [6.709, 9.34, 21.666], [9.232, 5.844, 21.477], [6.74, 6.318, 13.858], [9.101, 10.016, 12.197], [1.826, 1.266, 15.965], [5.274, 0.559, 19.308], [3.293, 10.016, 14.967], [5.376, 4.857, 14.647], [8.028, 5.913, 17.979], [8.25, 2.235, 15.503], [7.246, 9.251, 18.14], [4.956, 7.545, 13.623], [6.695, 2.416, 14.132], [9.193, 5.78, 16.172], [5.906, 0.996, 12.593], [0.273, 9.157, 11.654], [5.109, 9.198, 14.882], [4.132, 5.93, 16.106], [2.14, 10.444, 10.853], [2.723, 6.275, 14.167], [1.593, 0.867, 18.182], [7.989, 4.123, 16.169]]}, "run_times": ["melt and quench of 2 cells with the learned potential PET-MAD, 64 runs (164 atoms): 3,988 to 5,623 s each on 4 vCPUs (AMD EPYC).", "r²SCAN relaxation, 127 runs (164 atoms): 100 to 1,087 s each on 16 vCPUs (AMD EPYC, Intel Xeon).", "HSE06 single point, 4 runs (164 atoms): 388 to 533 s each on 16 vCPUs (AMD EPYC)."]}